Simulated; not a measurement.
{"formula": "AgNiCl2F3", "space_group": "C2/c", "property": "relaxed structure and formation energy", "method": {"name": "r²SCAN+U (U = 2.4 eV on Ni)", "program": "dft", "known_error": "On oxides and halides with a U in our tests, it missed measured formation enthalpies by 0.03 eV per atom and volumes by 1% on average. Its competing phases and elements may have used any of our builds. Put on one zero, their energies agreed within 0.13 meV per atom in nine of ten, but about one magnetic run in fifty ended in another state."}, "notes": ["A learned potential took the relaxation's first steps, and DFT finished it. No distortion of lower symmetry was looked for, except any that an order of spins or orbitals brings, so the crystal may be unstable against one.", "The hull is built from a list of measured and predicted phases of these elements, in the same method. Most of those were relaxed by a learned potential and then loosely by DFT, which in a few left the potential's cell as it was.", "The energies of the metals with a U, and of O₂, F₂ and Cl₂, each have a shift that is fitted to measured formation enthalpies.", "In our tests on fluorides of Cr and Co, the method favoured the metal's higher valence by about 0.2 eV per metal atom, which bears on the energy above the hull.", "A label such as F1 counts that element's sites, in the structure's order.", "The formation energy is relative to fcc Ag, Ni's fitted energy, Cl₂'s fitted energy and F₂'s fitted energy.", "Our list of phases has no other structure of this formula, so none was compared.", "Its gap is called direct or indirect in the zone of the magnetic cell, which is twice as large as the crystal's primitive cell and folds its bands.", "In our tests on five chlorides and bromides, the gap in r²SCAN with a U was up to 1.5 eV too narrow. We have tested no fluoride, whose gap may be several eV too narrow.", "r²SCAN+U can choose the wrong magnetic order, or give one to a crystal that really has none."], "caution": "Some of these results are doubtful; see the notes after them.", "values": {"formation_energy_eV_per_atom": -1.233, "energy_above_hull_meV_per_atom": 153, "band_gap_eV": 0.57, "gap_is_direct": false, "least_direct_gap_eV": 0.67, "density_g_per_cm3": 4.15, "volume_Å3_per_atom": 16.83, "magnetic_order": "antiferromagnetic", "kind_of_order_is_decided_in_this_method": true, "net_moment_μB_per_formula_unit": 0.0, "dimensions_of_bonding": 3, "is_polar": false, "nearest_neighbours_Å": {"Ni–F": 1.95, "Ag–F": 1.98, "Ag–Cl": 2.32}, "neighbours": {"Ag": "2 F at 1.98 Å (180° apart) and 4 Cl (2 at 2.32 and 2 at 2.99 Å) [AgF₂Cl₄ octahedron, uneven bonds, angles 84 to 96°]", "Ni": "4 F (2 at 1.95 and 2 at 1.97 Å) and 2 Cl at 2.45 Å [NiF₄Cl₂ octahedron, angles 82 to 98°]", "Cl": "2 Ag at 2.32 and 2.99 Å and 1 Ni at 2.45 Å", "F1": "2 Ni at 1.95 Å (156° apart)", "F2": "1 Ni at 1.97 Å and 1 Ag at 1.98 Å (Ni–F–Ag 146°)"}, "shortest_distances_of_other_pairs_Å": {"Ag–Ni": 3.78, "Ag–Ag": 3.81, "Ni–Ni": 3.81}, "lowest_mixture_of_other_formulas": [{"formula": "NiF2", "space_group": "P4_2/mnm", "share_of_atoms": 0.429, "formation_energy_eV_per_atom": -2.309, "structure_is_from": "the Materials Project"}, {"formula": "AgCl2", "space_group": "C2/m", "share_of_atoms": 0.214, "formation_energy_eV_per_atom": -0.508, "structure_is_by_analogy": true}, {"formula": "AgF2", "space_group": "Pbca", "share_of_atoms": 0.214, "formation_energy_eV_per_atom": -1.342, "structure_is_from": "the Materials Project"}, {"formula": "Cl2", "share_of_atoms": 0.143}], "energy_above_that_mixture_meV_per_atom": 153}, "structure": {"cell": {"a": 8.414, "b": 7.554, "c": 7.619, "beta": 103.27}, "sites": [["Ag", "4a", 0, 0, 0], ["Ni", "4b", 0, 0.5, 0], ["Cl", "8f", 0.2135, 0.0676, 0.3656], ["F", "4e", 0, 0.4463, 0.25], ["F", "8f", 0.0457, 0.2505, 0.9548]], "relaxed_in": "r²SCAN+U (U = 2.4 eV on Ni)", "before_relaxation": {"source": "a calculated one, made by putting other elements into a structure from the Materials Project or the Crystallography Open Database and relaxing it with the learned potential PET-OMat", "space_group": "C2/c", "cell": {"a": 8.548, "b": 7.71, "c": 7.787, "beta": 102.47}, "sites": [["Ag", "4a", 0, 0, 0], ["Ni", "4b", 0, 0.5, 0], ["Cl", "8f", 0.2114, 0.0679, 0.369], ["F", "4e", 0, 0.4579, 0.25], ["F", "8f", 0.0483, 0.2472, 0.9624]]}}, "notes_on_the_results": {"notes": ["Through its 4 Cl and 2 F, Ag shares edges with 2 Ag, and corners with 6 Ni. Through its 2 Cl and 4 F, Ni shares corners with 6 Ag and 2 Ni (Ni–F–Ni 156°).", "Occupations of the d shells' natural orbitals, out of 1 for each spin, with U = 2.4 eV on Ni: Ni, majority 1.00 × 3, 0.98, 0.96 and minority 1.00, 0.99, 0.98, 0.14, 0.11.", "The electrons with a U may settle in several states, and this is the lowest that a search found in this cell."]}, "run_times": {"relaxation_and_ground_state": ["r²SCAN+U single point, 13 runs: from 13 s (14 atoms, 50 k-points, light settings) to 70 s (14 atoms, 45 k-points, spin-polarised) on 4 vCPUs (Intel Xeon), summing to 7.4 min.", "r²SCAN+U single point, 9 runs (spin-polarised): from 10 s (28 atoms, 24 k-points, light settings) to 46 s (56 atoms, 18 k-points, light settings) on 16 vCPUs, summing to 3.9 min.", "r²SCAN+U search for the lowest filling of the orbitals, 2 runs (spin-polarised, light settings): 38 s (28 atoms, 6 k-points) and 53 s (14 atoms, 12 k-points) on 4 vCPUs (Intel Xeon).", "r²SCAN+U relaxation (14 atoms, 75 k-points, spin-polarised, 7 steps): 20 s on 16 vCPUs (Intel Xeon).", "r²SCAN+U single point with band energies, 2 runs (28 atoms, 96 k-points, spin-polarised): 34 s (bands at 10 k-points) and 52 s (bands at 112 k-points) on 16 vCPUs.", "Together these used 2.1 vCPU-hours."]}}